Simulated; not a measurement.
{"formula": "AgZn4Ga", "space_group": "F-43m", "property": "Bader charges", "method": {"name": "r²SCAN, with Bader's analysis of the density", "program": "our DFT code", "known_error": "In our tests on over 100 crystals, our DFT code's and VASP's mean charges of an element differed by 0.01 e in the median, and by about 0.3 e at most, in perchlorates, where our DFT code's match a calculation with all the electrons."}, "notes": ["A Bader charge is not an oxidation state: in a salt it's usually smaller, and in an alloy it also counts how the atoms share the space.", "Our own script averages the atoms' charges, and gives any maximum of the density on a bond between two like atoms of a non-metal or metalloid to those atoms.", "Electrons between the atoms, as in an electride, count as an atom's unless the density has a maximum there."], "values": {"mean_charges_e": {"Ag": -0.15, "Zn": 0.03, "Ga": 0.04}, "mean_basin_volumes_Å3": {"Ag": 19.0, "Zn": 14.1, "Ga": 17.9}}, "structure": {"cell": {"a": 7.197}, "sites": [["Ag", "4a", 0, 0, 0], ["Zn", "16e", 0.6254, 0.6254, 0.6254], ["Ga", "4c", 0.25, 0.25, 0.25]], "relaxed_in": "r²SCAN", "starting_structure": "a calculated one from the Alexandria database"}, "ground_state": {"method": "r²SCAN", "program": "our DFT code", "energy_above_hull_meV_per_atom": 97, "magnetic_order": "none"}, "run_times": {"this_property": ["Our DFT code, r²SCAN single point with Bader charges (6 atoms, 1,024 k-points): 20 s on 4 vCPUs (Intel Xeon)."]}}